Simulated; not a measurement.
{"material": "amorphous SiO₂/largely crystalline HfO₂ with an oxide layer of Sm, at 10.9×10¹⁴ cations/cm²", "family": "thinner and thicker dipole layers between amorphous silica and largely crystalline hafnia", "design": {"dopant": "Sm", "codopant": null, "share": 50, "cations": 12}, "added_cations_1e14_per_cm2": {"Sm": 10.88}, "method": "Learned potentials made this structure. NEP89 quenched the two films, and PET-MAD relaxed them, and then, with every mass set to 25 u, melted the middle of the stack at 5000 K, held it at 3200 K for 4.5 ps, cooled it to 1400 K in 9 ps and then to 100 K, and relaxed it. r²SCAN in our DFT code at 500 eV (PAW, Γ point, dipole correction) then relaxed it for up to 12 steps, towards 0.12 eV/Å. Atoms tagged 0 stayed where the potentials put them, and those tagged 2 moved as one body. The undoped stacks' and crystalline oxides' values were calculated beforehand in our DFT code, with the same PAW files. A threshold shift is the vacuum step of a blank, which is the same stack with a layer of HfO₂, less this stack's. The learned potential is poor for open 4f shells, so it melted Y in place of Sm, and only the DFT relaxation tells the two apart. There Sm is trivalent, with its 4f electrons held in the core, so their levels are left out of the gap. The blank's layer has as many cations as this one. What HSE06 adds to the blank is taken from a blank with eight. No cell was tested for whether bonds still join the silica to the hafnia.", "check_against_measurements": "At this dose the method failed its check. With La, Al and Y, mean shifts from the blank were 0.37 V off, where predicting no shift gives 0.29, though the three came out in the measured order. From the stack with no layer, which wasn't the check's zero, they were 0.20 V off. The measured values were interpolated or scaled from other doses, and the other elements and quantities are unchecked at this one. No measured shift was compared for Sm.", "limits": "There is no silicon channel, gate metal or fixed charge, and the layer was put at the interface by hand. The potentials have no explicit long-range electrostatics. PET-MAD's energies favour large dipoles more than r²SCAN's do, so it probably exaggerates differences between layers. The slab's free faces can set its gap. The melt's height is fixed by an assumed volume for each oxide, which the added thickness mostly repeats.", "note": "This is one small glass. Its step scatters from glass to glass by 0.6 to 1.2 V, depending on the layer, so only the mean of many is a prediction. A state's shares are as our DFT code divides it among the atoms, and another division would give other shares.", "caution": "Some of these results are doubtful; see the notes after them.", "zero_of_the_shifts": "The blank only adds HfO₂ to HfO₂, which should shift nothing, yet its vacuum step lies 0.41 ± 0.05 V from that of the stack with no layer, for an unknown cause. So the zero of these shifts is unsure by about that much, and those from the blank were mostly more negative than the measured ones.", "threshold_shift_of_all_cells_V": {"mean": -0.687, "standard_error": 0.083, "cells": 125, "mean_from_the_stack_with_no_layer": -0.275}, "r2SCAN": {"vacuum_step_hafnia_less_silica_eV": 0.026, "slab_gap_eV": 3.867, "highest_filled_state_shares": {"O": 0.95, "Si": 0.0, "Hf": 0.05, "Sm": 0.0}, "lowest_empty_state_shares": {"O": 0.6, "Si": 0.11, "Hf": 0.01, "Sm": 0.28}, "threshold_shift_V": -2.05, "largest_force_left_eV_per_angstrom": 0.097, "dopants": {"Sm": {"effective_coordination_number": 5.41, "oxygen_bond_angstrom": 2.338, "share_of_its_oxygens_on_Si": 0.5, "share_of_its_oxygens_on_Hf": 0.69}}, "Si_O_Si_bridges": 37, "oxygens_on_one_Si": 22, "O_O_bonds": 0}, "structure_from_the_learned_potentials": {"cell_angstrom": [10.5, 10.5, 31.0], "elements": "O Si Si Si O O O Si O O O O O O O Si O O Si Si O O Si O O Si O O Si O Si O Si O Si O O O Si O O O O O Si Si O O O Si O O O O Si O O Si O O O O O Si O Si O Si Si Si O O O O O Hf O Hf O O Hf Hf Hf Hf Hf O O O Hf O O O O Hf O Hf O O O O O O O O O O O O O Hf O Hf Hf O Hf Hf O O O O Hf Hf O O O Hf O O Hf O Hf Hf Hf O O O Hf O O O O Hf O O Sm O O Sm O O Sm Sm Sm O O Sm O O O O O Sm O Sm O O Sm O O O Sm O Sm Sm", "tags": "111010100110101011000100100011101000011111101111011010101000010100111010111121111111212121222221221212221222122122211111211122211122221122122121111111111111111111111111111111", "positions_angstrom": [[1.584, 5.812, 12.688], [7.354, 8.42, 11.559], [1.434, 9.64, 16.925], [6.634, 8.382, 7.641], [5.524, 0.246, 16.032], [3.826, 2.789, 8.956], [5.305, 10.088, 13.271], [9.465, 2.589, 8.408], [0.504, 2.255, 7.945], [6.059, 8.127, 15.823], [0.183, 7.544, 11.2], [0.215, 10.23, 7.902], [5.893, 5.675, 11.603], [9.564, 5.928, 6.221], [8.763, 9.205, 15.262], [0.152, 10.073, 6.267], [3.674, 1.504, 11.211], [7.9, 4.063, 11.223], [8.408, 1.641, 5.972], [4.251, 2.934, 7.416], [5.741, 6.997, 7.643], [6.619, 2.927, 19.84], [5.97, 5.375, 7.564], [7.142, 5.053, 6.5], [7.995, 0.959, 14.262], [5.689, 0.572, 6.234], [8.088, 7.968, 7.098], [10.138, 7.206, 8.532], [2.415, 0.441, 11.426], [0.25, 3.621, 11.9], [6.451, 4.546, 10.647], [8.391, 1.663, 7.607], [3.903, 2.968, 10.542], [6.766, 9.087, 9.083], [2.854, 0.858, 6.28], [1.548, 0.157, 5.607], [4.211, 0.313, 5.564], [1.422, 0.668, 10.127], [9.678, 6.894, 10.072], [8.637, 3.566, 13.861], [5.48, 3.203, 10.866], [0.385, 7.909, 13.866], [2.773, 4.038, 10.983], [4.683, 4.481, 7.117], [0.286, 6.85, 12.677], [4.5, 8.941, 12.439], [7.306, 8.109, 13.162], [9.43, 2.528, 10.007], [3.076, 2.492, 6.354], [5.014, 1.413, 17.023], [9.901, 5.297, 10.186], [6.43, 4.784, 8.999], [8.195, 7.366, 10.607], [9.149, 4.119, 8.012], [9.476, 3.916, 10.904], [2.651, 0.53, 7.89], [0.699, 0.259, 17.887], [9.586, 7.378, 6.998], [9.504, 0.503, 5.573], [8.792, 3.213, 5.573], [6.974, 1.133, 5.383], [10.423, 1.777, 14.686], [6.045, 9.573, 6.728], [8.856, 2.225, 14.782], [5.433, 1.809, 7.27], [8.686, 4.574, 6.518], [4.098, 7.652, 13.277], [9.044, 5.077, 14.265], [1.732, 4.218, 12.231], [1.196, 0.878, 8.524], [0.046, 5.669, 18.311], [10.424, 8.464, 6.101], [10.216, 7.8, 19.814], [5.819, 8.387, 19.523], [1.961, 3.769, 16.097], [8.787, 6.223, 19.343], [10.165, 1.332, 23.802], [4.867, 6.526, 20.118], [4.881, 7.772, 21.926], [7.214, 0.125, 20.441], [3.255, 3.743, 21.337], [10.002, 2.791, 20.968], [2.51, 1.092, 18.732], [6.56, 8.989, 21.349], [6.665, 5.111, 25.19], [4.829, 5.04, 21.435], [4.916, 9.063, 25.555], [4.933, 10.286, 21.592], [4.916, 7.695, 24.084], [3.788, 2.585, 19.705], [3.16, 3.861, 23.604], [6.664, 6.579, 23.796], [10.168, 3.86, 23.607], [10.164, 5.11, 25.193], [3.163, 1.331, 23.799], [7.535, 2.764, 18.06], [4.912, 3.814, 25.555], [1.417, 9.06, 25.556], [6.992, 6.229, 20.353], [10.164, 6.579, 23.8], [9.364, 2.344, 19.028], [1.417, 3.813, 25.567], [1.414, 1.002, 25.617], [8.414, 1.006, 25.616], [2.469, 0.084, 20.408], [8.411, 6.258, 25.614], [6.672, 3.858, 23.607], [4.916, 1.004, 25.609], [4.728, 5.413, 15.247], [4.915, 2.445, 24.083], [6.672, 9.108, 23.601], [6.814, 9.687, 14.711], [1.414, 7.694, 24.082], [1.414, 6.256, 25.614], [8.415, 7.697, 24.082], [10.208, 8.976, 21.486], [2.935, 9.665, 17.531], [8.138, 7.334, 17.715], [8.396, 2.527, 22.009], [8.033, 4.758, 17.971], [10.165, 10.357, 25.187], [3.24, 9.094, 21.438], [10.068, 0.312, 20.83], [7.854, 9.965, 11.401], [3.166, 6.58, 23.8], [6.667, 10.36, 25.186], [10.167, 9.109, 23.6], [2.705, 5.229, 19.84], [5.492, 1.364, 20.442], [8.397, 8.183, 21.9], [1.414, 2.447, 24.091], [8.417, 2.449, 24.089], [3.164, 10.356, 25.186], [8.42, 3.814, 25.566], [2.541, 6.147, 17.176], [1.476, 8.154, 21.974], [3.164, 5.109, 25.191], [6.668, 1.331, 23.796], [4.83, 0.652, 18.52], [4.916, 6.256, 25.617], [8.418, 9.063, 25.557], [1.648, 6.797, 18.788], [3.164, 9.108, 23.599], [1.41, 2.874, 21.787], [7.017, 4.311, 21.488], [1.528, 2.823, 18.587], [4.869, 2.527, 21.98], [10.257, 10.117, 13.904], [10.252, 5.283, 15.34], [9.478, 5.88, 12.9], [5.839, 6.38, 13.628], [3.44, 4.098, 17.879], [6.513, 5.963, 16.8], [0.781, 8.185, 17.202], [2.45, 3.599, 13.515], [9.082, 0.118, 18.872], [8.697, 2.779, 16.289], [9.26, 4.639, 20.63], [5.648, 2.904, 17.113], [5.001, 5.751, 18.29], [1.609, 0.647, 12.788], [0.031, 3.765, 17.284], [7.777, 5.866, 14.913], [6.164, 0.117, 10.357], [7.439, 0.807, 17.782], [3.425, 1.747, 16.76], [2.589, 5.542, 15.011], [3.195, 7.845, 19.773], [5.67, 8.575, 11.254], [1.389, 10.157, 15.399], [2.097, 1.883, 14.851], [3.301, 9.555, 11.476], [9.554, 7.382, 16.097], [5.039, 9.03, 17.627]]}, "structure_after_r2SCAN": {"cell_angstrom": [10.5, 10.5, 31.0], "elements": "O Si Si Si O O O Si O O O O O O O Si O O Si Si O O Si O O Si O O Si O Si O Si O Si O O O Si O O O O O Si Si O O O Si O O O O Si O O Si O O O O O Si O Si O Si Si Si O O O O O Hf O Hf O O Hf Hf Hf Hf Hf O O O Hf O O O O Hf O Hf O O O O O O O O O O O O O Hf O Hf Hf O Hf Hf O O O O Hf Hf O O O Hf O O Hf O Hf Hf Hf O O O Hf O O O O Hf O O Sm O O Sm O O Sm Sm Sm O O Sm O O O O O Sm O Sm O O Sm O O O Sm O Sm Sm", "tags": "111010100110101011000100100011101000011111101111011010101000010100111010111121111111212121222221221212221222122122211111211122211122221122122121111111111111111111111111111111", "positions_angstrom": [[1.581, 5.645, 12.593], [7.39, 8.184, 11.559], [1.336, 9.4, 16.863], [6.634, 8.382, 7.641], [5.338, -0.068, 15.93], [3.826, 2.789, 8.956], [5.396, 9.966, 13.061], [9.465, 2.589, 8.408], [0.504, 2.255, 7.945], [6.03, 7.796, 15.697], [0.121, 7.454, 11.247], [0.215, 10.23, 7.902], [5.755, 5.488, 11.562], [9.564, 5.928, 6.221], [8.684, 8.993, 15.317], [0.152, 10.073, 6.267], [3.707, 1.406, 11.197], [7.928, 4.068, 11.167], [8.408, 1.641, 5.972], [4.251, 2.934, 7.416], [5.741, 6.997, 7.643], [6.518, 2.53, 19.742], [5.97, 5.375, 7.564], [7.142, 5.053, 6.5], [7.908, 0.683, 14.116], [5.689, 0.572, 6.234], [8.088, 7.968, 7.098], [10.138, 7.206, 8.532], [2.468, 0.31, 11.36], [0.302, 3.444, 11.815], [6.451, 4.447, 10.613], [8.391, 1.663, 7.607], [3.972, 2.861, 10.537], [6.766, 9.087, 9.083], [2.854, 0.858, 6.28], [1.548, 0.157, 5.607], [4.211, 0.313, 5.564], [1.438, 0.632, 10.11], [9.696, 6.794, 10.049], [8.614, 3.254, 13.69], [5.582, 3.013, 10.78], [0.322, 7.561, 13.922], [2.877, 3.939, 11.018], [4.683, 4.481, 7.117], [0.251, 6.611, 12.648], [4.525, 8.788, 12.322], [7.361, 7.879, 13.159], [9.386, 2.475, 9.994], [3.076, 2.492, 6.354], [4.91, 1.061, 17.006], [10.018, 5.207, 10.146], [6.43, 4.784, 8.999], [8.173, 7.148, 10.543], [9.149, 4.119, 8.012], [9.508, 3.864, 10.898], [2.651, 0.53, 7.89], [0.632, 0.094, 17.754], [9.586, 7.378, 6.998], [9.504, 0.503, 5.573], [8.792, 3.213, 5.573], [6.974, 1.133, 5.383], [10.322, 1.482, 14.653], [6.045, 9.573, 6.728], [8.757, 1.939, 14.67], [5.433, 1.809, 7.27], [8.686, 4.574, 6.518], [4.022, 7.602, 13.237], [9.017, 4.758, 14.135], [1.763, 4.05, 12.199], [1.196, 0.878, 8.524], [-0.025, 5.481, 18.1], [10.424, 8.464, 6.101], [10.177, 7.428, 19.843], [5.907, 8.119, 19.586], [1.878, 3.509, 16.145], [8.789, 5.824, 19.316], [10.154, 1.022, 23.806], [4.956, 6.285, 20.151], [4.886, 7.483, 21.933], [7.15, -0.12, 20.425], [3.176, 3.44, 21.345], [10.024, 2.299, 20.86], [2.413, 0.786, 18.733], [6.557, 8.787, 21.405], [6.654, 4.801, 25.194], [4.746, 4.733, 21.348], [4.905, 8.753, 25.559], [4.881, 10.0, 21.636], [4.905, 7.385, 24.089], [3.696, 2.264, 19.72], [3.149, 3.551, 23.609], [6.654, 6.269, 23.8], [10.157, 3.551, 23.612], [10.153, 4.8, 25.197], [3.152, 1.022, 23.803], [7.48, 2.268, 18.01], [4.901, 3.504, 25.559], [1.406, 8.75, 25.56], [7.004, 5.864, 20.31], [10.153, 6.27, 23.804], [9.247, 1.831, 18.943], [1.406, 3.503, 25.571], [1.403, 0.693, 25.621], [8.404, 0.696, 25.62], [2.443, -0.258, 20.39], [8.4, 5.948, 25.618], [6.661, 3.549, 23.611], [4.905, 0.694, 25.613], [4.602, 5.103, 15.263], [4.904, 2.135, 24.088], [6.661, 8.798, 23.606], [6.772, 9.423, 14.722], [1.403, 7.385, 24.086], [1.402, 5.946, 25.618], [8.404, 7.387, 24.086], [10.196, 8.646, 21.504], [2.82, 9.39, 17.501], [8.013, 6.948, 17.733], [8.459, 2.156, 21.984], [8.052, 4.292, 17.98], [10.154, 10.047, 25.192], [3.225, 8.776, 21.444], [10.062, -0.06, 20.744], [8.009, 9.693, 11.463], [3.155, 6.271, 23.804], [6.656, 10.05, 25.19], [10.156, 8.799, 23.605], [2.476, 4.914, 19.852], [5.364, 1.039, 20.42], [8.375, 7.898, 21.893], [1.403, 2.138, 24.095], [8.406, 2.139, 24.093], [3.153, 10.046, 25.19], [8.409, 3.505, 25.57], [2.478, 6.004, 17.212], [1.469, 7.82, 21.956], [3.153, 4.799, 25.195], [6.657, 1.021, 23.801], [4.767, 0.297, 18.494], [4.905, 5.947, 25.621], [8.407, 8.753, 25.562], [1.588, 6.515, 18.864], [3.153, 8.798, 23.604], [1.38, 2.487, 21.795], [6.998, 3.899, 21.44], [1.383, 2.503, 18.728], [4.851, 2.251, 21.966], [10.12, 9.82, 13.738], [10.233, 4.915, 15.197], [9.472, 5.587, 12.782], [5.727, 6.184, 13.658], [3.371, 3.829, 17.884], [6.486, 5.428, 16.774], [0.606, 8.026, 17.29], [2.391, 3.415, 13.513], [9.002, -0.491, 18.724], [8.466, 2.494, 16.148], [9.328, 4.187, 20.453], [5.58, 2.55, 17.082], [4.905, 5.654, 18.263], [1.658, 0.397, 12.726], [-0.117, 3.394, 17.302], [7.759, 5.535, 14.796], [6.251, 0.096, 10.578], [7.352, 0.334, 17.597], [3.323, 1.467, 16.824], [2.399, 5.364, 15.029], [3.245, 7.569, 19.734], [5.736, 8.328, 11.227], [1.309, 9.816, 15.31], [2.067, 1.588, 14.829], [3.401, 9.455, 11.296], [9.504, 7.032, 16.095], [4.907, 8.533, 17.629]]}, "notes_on_the_results": {"known_limit": "Where our DFT code holds a lanthanide's 4f shell in the core, it uses pslibrary's PAW files with an added f projector. That projector was set by agreement with VASP, so a repeat in VASP isn't wholly independent. "}, "run_times": ["melt and quench of 2 cells with the learned potential PET-MAD, 64 runs (174 atoms): 2,109 to 6,602 s each on 4 vCPUs (AMD EPYC, Intel Xeon).", "r²SCAN relaxation in our DFT code, 126 runs (174 atoms): 210 to 1,578 s each on 16 vCPUs (AMD EPYC, Intel Xeon).", "HSE06 single point in our DFT code, 4 runs (174 atoms): 785 to 1,140 s each on 16 vCPUs (AMD EPYC, Intel Xeon)."]}